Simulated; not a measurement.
{"material": "amorphous La₆₀Hf₄₀ oxide", "family": "amorphous high-κ oxides", "design": {"base": "Hf", "second": "La", "second_percent": 60, "third": null, "third_percent": 0, "fourth": null, "fourth_percent": 0, "nitrogen": 0}, "nominal_atomic_percent": {"Hf": 14.81, "La": 22.22, "O": 62.96}, "method": "The learned potential PET-MAD-S 1.6 cooled 6 melts of about 99 atoms (starting temperature 4400 to 4500 K) at 97 to 300 K/ps, with its pressure corrected to DFT's, to 45% of their starting temperature, and then to 300 K in a few ps. r²SCAN+rVV10 then relaxed each glass's atoms and volume at 0 K. Springs kept the hot anions from pairing. So fast a quench leaves more disorder than a real glass has, and the composition may really crystallise or unmix. VASP then calculated the cells in r²SCAN+rVV10 at one k-point, without spin. A cell counts as relaxed if no force is over 0.15 eV/Å. A learned potential proposes how the ions follow a strain or a field, and directions in which it slides are pinned. That can leave one cell's modulus a fifth too high. The moduli are Voigt's averages, an upper bound. Neighbours are counted within 1.32 times the cation's usual distance to its three nearest anions, and their means are over the cations. The mean bond length averages each kind of bond's median. The formation energy is from the elements' crystals and molecules, whose runs had their own cutoff and k-meshes, with no correction. The electrons' responses are plain r²SCAN's. The spectrum is of independent electrons on a finer mesh, with the empty bands raised by HSE06's shift. Tauc's line is fitted where α is 30,000 to 200,000 per cm, and no gap is given where it ends well below the cells' lowest transitions. The index is at 633 nm, from ε∞ in a finite field, with that spectrum's dispersion.", "check_against_measurements": {"summary": "Against measurements on dense films and bulk glasses of oxides and oxynitrides, this method's mean error, and its root-mean-square error in a change, were: density 1% low and 5% (45 cases); Young's modulus 18% low and 21% (29 cases); index 1% high and 3% (34 cases); dielectric constant κ 3% low and 37% (76 cases); Tauc gap 13% low and 23% (31 cases, and 1 with no value). Over amorphous materials of all sorts, they were 1% high and 2% for 50 bond lengths, and 1% high and 13% for 53 coordination numbers. No formation energy or thermal conductivity was compared.", "properties": {"density": {"bar": "met", "least_change_taken_as_resolved": "12%"}, "Young's modulus": {"bar": "missed, with an error in a change of 21% (23% among films), against a bar of 11% and 64% for predicting no change", "least_change_taken_as_resolved": "26%"}, "refractive index": {"bar": "missed, with an error in a change of 4.1% among films, against a bar of 3.5% and 19% for predicting no change", "least_change_taken_as_resolved": "7%"}, "dielectric constant κ": {"bar": "missed, with an error in a change of 37% (45% among films), against a bar of 15% and 90% for predicting no change", "least_change_taken_as_resolved": "57%"}, "Tauc gap": {"bar": "missed, with an error in a change of 23%, against a bar of 9% and 39% for predicting no change", "least_change_taken_as_resolved": "26%"}, "mean bond length": {"bar": "missed, with an error in a change of 2.7% among films, against a bar of 2% and 22% for predicting no change", "least_change_taken_as_resolved": "4%"}, "mean coordination number": {"bar": "missed, with an error in a change of 13% (15% among films), against a bar of 10% and 69% for predicting no change", "least_change_taken_as_resolved": "17%"}}}, "known_limit": "In the comparison with measurements, five of nine films with much La or Zr had a calculated κ of 1.6 to 1.8 times the measured one, though two of LaLuO₃ had a third too little. So a rise in κ that comes from adding either may not be real.", "density_g_per_cm3": {"mean": 7.32, "standard_error": 0.035, "cells": 6}, "youngs_modulus_gpa": {"mean": 92.371, "standard_error": 2.031, "cells": 6}, "refractive_index": {"mean": 2.056, "standard_error": 0.007, "cells": 4}, "static_dielectric_constant": {"mean": 22.961, "standard_error": 0.942, "cells": 4}, "tauc_gap_ev": {"mean": 5.227, "standard_error": 0.049, "cells": 4}, "mean_coordination": {"mean": 6.423, "standard_error": 0.035, "cells": 6}, "mean_bond_length_angstrom": {"mean": 2.34, "standard_error": 0.002, "cells": 6}, "formation_energy_ev_per_atom": {"mean": -3.741, "standard_error": 0.005, "cells": 6}, "reuss_lower_bound_on_youngs_modulus_gpa": 79.92, "neighbours": {"Hf": {"O": {"number": 5.773, "median_distance_angstrom": 2.079}}, "La": {"O": {"number": 6.856, "median_distance_angstrom": 2.486}}, "O": {"Hf": {"number": 1.358, "median_distance_angstrom": 2.079}, "La": {"number": 2.42, "median_distance_angstrom": 2.486}}}, "spectrum": {"note": "Near and below the gap it includes the defect states that so fast a quench leaves.", "photon_energy_ev": [4.2, 4.7, 5.2, 5.7, 6.2, 6.7, 7.2, 7.7, 8.2], "epsilon_2": [0.0, 0.0, 0.029, 0.327, 1.173, 2.765, 4.331, 4.833, 4.794]}, "notes_on_the_results": {"remarks": ["2 of the 6 melts showed Bragg peaks at first, and ended amorphous only when cooled again, faster.", "HSE06's highest filled and lowest empty levels at Γ, which may be a defect's, lie 5.18, 4.97, 4.99, 4.92 eV apart in the cells. It puts the six levels on each side of the gap 1.10 eV further apart, on average, than r²SCAN does.", "Tauc's line is fitted to the cells' mean r²SCAN spectrum of independent electrons, raised by that much, where α is 30,000 to 200,000 cm⁻¹. α first reaches 10,000 cm⁻¹ at 5.40 eV and 100,000 cm⁻¹ at 6.05 eV.", "The cells' own indices are 2.036, 2.059, 2.058, 2.071, and those cells' mean density is 7.298 g/cm³."]}, "run_times": ["melt and quench on the learned potential PET-MAD-S 1.6 (with VASP's single points, to correct its pressure), 6 runs (97 to 100 atoms): 5,620 to 12,018 s each on 4 vCPUs (AMD EPYC, Intel Xeon).", "r²SCAN+rVV10 relaxation in VASP, 6 runs (97 to 100 atoms): 578 to 1,209 s each on 16 vCPUs (AMD EPYC, Intel Xeon).", "r²SCAN response to a field in VASP, 4 runs (97 to 100 atoms): 2,105 to 3,706 s each on 16 vCPUs (AMD EPYC, Intel Xeon).", "r²SCAN+rVV10 force constants in VASP, 4 runs (97 to 100 atoms): 1,093 to 2,041 s each on 16 vCPUs (AMD EPYC, Intel Xeon).", "r²SCAN+rVV10 elastic constants in VASP, 6 runs (97 to 100 atoms): 2,264 to 6,349 s each on 16 vCPUs (AMD EPYC, Intel Xeon).", "HSE06 levels in VASP, 4 runs (97 to 100 atoms): 337 to 788 s each on 16 vCPUs (AMD EPYC, Intel Xeon).", "r²SCAN optical spectrum in VASP, 4 runs (97 to 100 atoms): 952 to 1,481 s each on 16 vCPUs (AMD EPYC)."]}